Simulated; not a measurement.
{"fragment": "cyclo[C(CH2O)CHCHCHCH]", "formula": "C6H6O", "face": "Ir(100)", "about": "Part of a network of reactions for the thermal atomic layer deposition of Ir on itself. The slab was cut from the crystal at rev-vdW-DF2's lattice (a = 3.859 Å), and is 7.7 Å thick, with its lowest 60% of atoms held. In rev-vdW-DF2 its surface energy is 22% above that of the lowest face that was tried, (111). In rev-vdW-DF2's tests of this slab with Cl, CO and an adatom, a finer k-mesh than the energies' moved an energy of adsorption by up to 0.009 eV (0.5%), a wider cell (where the site was the same) by 0.02 eV (0.9%), and more held layers by 0.06 eV (3.3%), where the percentages are of those energies' mean size. This face is as it was cut. A real clean Ir(100) takes on a denser, nearly hexagonal top layer, which many adsorbates undo, and which wasn't calculated.", "method": "Plane-wave PAW DFT. rev-vdW-DF2 made the structures and vibrations, from starts that learned potentials proposed, and r²SCAN+rVV10, optB88-vdW and RPBE are single points on those structures. optB88-vdW is close kin to rev-vdW-DF2, so their agreement shows little, and RPBE has no dispersion, so it binds large fragments too weakly. A star marks what is adsorbed. Each fragment is alone in its cell on a clean face, where a film that grows is crowded and rough. Energies are electronic, with no zero-point energy unless they say so. The slab is Ir80, with its lowest 48 atoms held, in a cell of 1.19 nm² by 25 Å, with a dipole correction. Its k-mesh is 2×2 shifted for structures and 3×3 shifted for energies, which are extrapolated from a Gaussian smearing of 0.2 eV. Each energy had a search for lower electronic states. rev-vdW-DF2's also tested for a magnet, and the other methods have spin only where it found one. Free molecules and solids were relaxed in rev-vdW-DF2 too, in cells and meshes of their own, and each method has one cutoff for them and the slab. Atoms count as bonded within 1.22 times the sum of their covalent radii plus 0.1 Å, and hollows of different stacking aren't told apart. Wavenumbers are with the slab held still, so by the reduced mass the stretch of a bond to one of its atoms is too low, by up to about half where that atom is much the lighter.", "search": "The learned potential PET-MAD relaxed 112 starts, which were made by docking it at random sites. It then tried 96 changes to the lowest. Another learned potential relaxed 144 more starts. DFT relaxed 2 of the proposed structures.", "known_errors": ["Against 9 binding energies of H, O and small molecules on Ru, Rh and Ir, derived from measurements, the mean absolute error was 0.33 eV (29% of the mean size) in rev-vdW-DF2, 0.49 (43%) in r²SCAN+rVV10, 0.33 (29%) in optB88-vdW and 0.29 (25%) in RPBE. In rev-vdW-DF2, all of them were too strong. RPBE's error is mostly that of NH₃ and two alkanes, which it binds too weakly or not at all. In rev-vdW-DF2, 7 differences between them of over 0.2 eV (0.61 on average) were 25% off, and 100% had the right sign. So rev-vdW-DF2 missed our pass mark (0.2 eV and 25%, with differences under 50% off and 85% right in sign). Trends between faces are barely tested. No measured case had a halogen, a precursor or a large ligand, or was on Mo or a compound.", "A random 75 early fragments were searched again, about three times as hard and from another seed. In rev-vdW-DF2 that found a state over 0.1 eV lower (3% of a mean formation energy) in 6 of them, by at most 0.8 eV. The larger ones among them had had about 50 to 65 starts on PET-MAD, where later ones have 112."], "first_starts_that_became_something_else_on_PET-MAD": {"cyclo[C(CH2O)CCHCHCH]* + H*": 15, "cyclo[C(CHO)CHCHCHCH]* + H*": 15, "cyclo[C(CH2O)CHCCHCH]* + H*": 9, "[CH]1[CH][CH][C]2([CH]1)[CH2][O]2*": 4}, "formation_energy_eV": {"reaction": "H2O(g) + 6 CH4(g) → cyclo[C(CH2O)CHCHCHCH]* + 10 H2(g)", "rev-vdW-DF2": 4.04, "r²SCAN+rVV10": 4.49, "optB88-vdW": 4.13, "RPBE": 6.78, "range": "2.74 eV, 56% of their mean size (0.45 eV without RPBE)", "signs": "agree"}, "in_rev-vdW-DF2": {"bonded": "O to 2 Ir; C to 2 Ir; C to 1 Ir (×4)", "bonds_to_the_slab_Å": {"O1–Ir(s)": [2.1, 2.1], "C5–Ir(s)": [2.46, 2.48], "C6–Ir(s)": [2.15], "C8–Ir(s)": [2.16], "C10–Ir(s)": [2.16], "C12–Ir(s)": [2.14]}, "own_bonds_Å": {"O1–C2": 1.44, "C2–C5": 1.52, "C5–C6": 1.46, "C6–C8": 1.49, "C8–C10": 1.51, "C5–C12": 1.46, "C10–C12": 1.49}, "bader_charge_e": -0.6, "bader_charges_e": {"O1": -0.94, "C2": 0.5, "C5": -0.1, "C6": -0.1, "C8": -0.09, "C10": -0.09, "C12": -0.1}, "work_function_eV": {"clean": 5.81, "with_it": 4.7}, "d_band_centre_of_the_bonded_atoms_when_clean_eV": -2.02, "largest_move_of_a_slab_atom_Å": 0.11, "wavenumbers_cm-1": "95 150 153 287 316 349 368 406 437 452 585 612 686 742 808 812 835 884 899 902 923 932 963 1009 1099 1158 1215 1223 1247 1286 1318 1332 1415 2921 2969 3008 3019 3053 3057", "poses_and_their_eV_above_it_on_the_structures_mesh": [["O to 2 Ir; C to 2 Ir; C to 1 Ir (×4)", 0.0], ["O to 1 Ir; C to 1 Ir (×5)", 0.41]], "structure_Å": "O1 0.00 0.00 1.60; C2 -0.01 1.05 2.58; H3 -0.92 0.89 3.18; H4 0.88 0.89 3.21; C5 -0.01 2.48 2.07; C6 -1.19 3.34 2.08; H7 -2.09 3.06 2.62; C8 -0.75 4.77 2.03; H9 -1.25 5.49 2.69; C10 0.76 4.76 2.02; H11 1.27 5.47 2.69; C12 1.18 3.33 2.07; H13 2.08 3.03 2.63; Ir(s) -1.44 -0.11 0.07; Ir(s) 1.45 -0.11 0.07; Ir(s) -1.41 2.65 0.06; Ir(s) 1.42 2.65 0.05; Ir(s) -1.35 5.36 0.04; Ir(s) 1.36 5.36 0.04"}, "run_times": ["a search for a fragment's poses with the learned potential PET-MAD (93 atoms): 1,002 s on 16 vCPUs (AMD EPYC).", "relaxations with a learned potential, and not DFT (93 atoms): 41 s on one shared H100.", "rev-vdW-DF2 relaxation of a slab, 3 runs (80 to 93 atoms): 58 to 425 s each on 16 vCPUs (AMD EPYC, Intel Xeon).", "rev-vdW-DF2 single point on a slab, with a search for lower electronic states, 3 runs (80 to 93 atoms): 29 to 1,167 s each on 16 vCPUs (AMD EPYC, Intel Xeon).", "r²SCAN+rVV10 single point on a slab, with a search for lower electronic states, 2 runs (80 to 93 atoms): 193 to 718 s each on 16 vCPUs (AMD EPYC, Intel Xeon).", "optB88-vdW single point on a slab, with a search for lower electronic states, 2 runs (80 to 93 atoms): 49 to 67 s each on 16 vCPUs (AMD EPYC).", "RPBE single point on a slab, with a search for lower electronic states, 2 runs (80 to 93 atoms): 56 to 59 s each on 16 vCPUs (AMD EPYC).", "rev-vdW-DF2 force constants of an adsorbate by finite differences in the DFT code, 3 runs (93 atoms): 670 to 1,083 s each on 16 vCPUs (AMD EPYC, Intel Xeon)."]}